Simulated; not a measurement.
{"material": "V₂C on AlN(0001)", "family": "contacts to nitride semiconductors", "design": {"semiconductor": "AlN", "face": "(0001)", "contact": "V2C"}, "name": "V₂C on AlN(0001)", "semiconductor": "AlN", "semiconductor_face": "(0001)", "contact": "V2C", "contact_structure": "relaxed from COD 1533881", "contact_space_group": "Pbcn", "spin": "none, so any magnetic order is left out", "terminating_element": null, "segregated_element": null, "method": "Periodic cells of alternating semiconductor and contact, each with two interfaces and its own orientation of the contact, which takes the strain. The learned potential PET-MAD chose each cell's endings and arrangement. Our DFT code then relaxed all but the semiconductor's middle in r²SCAN (PAW, 480 eV). A barrier joins r²SCAN's Fermi level to the bulk's HSE06 band edges through the electrostatic potential in that middle, with spin–orbit coupling in the valence edge. It is the named face's, and the interface energy is the mean of that face's and the opposite one's. The interface energy is against the bulk semiconductor and the strained contact, whose strain energy is the learned potential's, at the chemical potentials given, which are in the middle of any range that is left free, and against the pure element for any added atoms. That with no reservoir has each cell at the potentials that favour it least, of those that the two crystals allow. A relaxation has settled once its forces are under 0.12 eV/Å and the next step promises under 0.03 eV, or once they are under 0.35 eV/Å and two steps have gained under 0.03 eV.", "check_against_measurements": {"summary": "This method failed its comparison with measurements on such contacts. Against published electron barriers of 13 contacts on GaN and AlN, it was 1.16 eV off (root mean square), though studies of n-type and p-type layers differ by more than that among themselves. Within one study, the difference between two contacts was 1.00 eV off, which is worse than the 0.42 eV of predicting none. AlGaN₂, BN, most compounds and interface energies are unchecked. That comparison came before the search was made to favour stoichiometric faces, and a rerun of most of its cases was still worse than predicting none. The calculated gaps of GaN and AlN are 3.15 and 5.61 eV, against a measured 3.43 (Liu et al., MRS Proceedings) and 6.02 (Physical Review B 82, 075208, 2010). So these values are this method's, and aren't known to be a real contact's.", "properties": {}}, "notes": ["with one cell, the barrier is that of the arrangement found, and another search could give a different one", "on this polar face the barrier is rough, as the potential's slope in the semiconductor's middle is followed in a straight line to the face", "every interface is clean and at 0 K; the search lets the outer 3 to 4 Å of each crystal mix, which for a reactive metal can take up most or all of the contact, as that may be only 11 Å thick", "the search is short and can miss the lowest arrangement, and the barriers have no image lowering or band bending", "the k-mesh is shifted to leave out the zone's centre, so states at a band's very edge aren't sampled; a negative barrier means that the Fermi level lies in the band, and its size is rough", "VASP supplied the band edges' small steps from the k-mesh to the true extrema, and the spin–orbit shift", "in choosing the cells, any more or less N than a stoichiometric face has was priced at whichever end of the semiconductor's range of chemical potentials favours it least", "the search could add or remove outer atoms, so the element that meets the contact needn't be the one that usually ends this face"], "electron_barrier_eV": 2.67, "hole_barrier_eV": 2.94, "hse06_band_gap_eV": 5.61, "interface_energy_J_per_m2": 2.85, "interface_energy_with_no_reservoir_J_per_m2": 2.99, "values_are": "means over the cells", "cells_without_a_result": 0, "barrier_standard_error_eV": 0.27, "barrier_standard_error_is": "from the 0.27 eV by which such a contact's cells usually scatter", "chemical_potentials_against_the_elements_eV": {"Al": -1.63, "N": -1.63, "V": -0.45, "C": -0.9}, "cells": [{"contact_face": "(001)", "contact_strains_percent": [3.3, -6.2], "area_angstrom2": 50.1, "formula": "C22Al54N54V46", "electron_barrier_eV": 2.67, "hole_barrier_eV": 2.94, "interface_energy_J_per_m2": 2.85, "rough_electron_barrier_at_the_opposite_face_eV": 2.27, "k_mesh": [6, 4, 1], "largest_force_eV_per_angstrom": 0.068, "relaxation_settled": true, "thickest_mixed_layer_angstrom": 0.0, "contact_atoms": 68, "contact_atoms_over_3.6_angstrom_from_the_semiconductors": 48, "structure_from_the_learned_potential": {"lattice_angstrom": [[0.0, 5.38, 0.0], [-9.318, 0.0, 0.0], [-3.543, 1.289, 37.475]], "species": ["V", "V", "V", "V", "C", "C", "C", "C", "V", "V", "V", "V", "V", "V", "N", "N", "N", "N", "N", "N", "Al", "Al", "Al", "Al", "Al", "Al", "N", "N", "N", "N", "N", "N", "Al", "Al", "Al", "Al", "Al", "Al", "N", "N", "N", "N", "N", "N", "Al", "Al", "Al", "Al", "Al", "Al", "N", "N", "N", "N", "N", "N", "Al", "Al", "Al", "Al", "Al", "Al", "N", "N", "N", "N", "N", "N", "Al", "Al", "Al", "Al", "Al", "Al", "N", "N", "N", "N", "N", "N", "Al", "Al", "Al", "Al", "Al", "Al", "N", "N", "N", "N", "N", "N", "Al", "Al", "Al", "Al", "Al", "Al", "N", "N", "N", "N", "N", "N", "Al", "Al", "Al", "Al", "Al", "Al", "N", "N", "N", "N", "N", "N", "Al", "Al", "Al", "Al", "Al", "Al", "V", "V", "C", "C", "V", "V", "V", "V", "V", "V", "C", "C", "C", "C", "V", "V", "V", "V", "V", "V", "V", "V", "C", "C", "C", "C", "V", "V", "V", "V", "V", "V", "V", "V", "C", "C", "C", "C", "V", "V", "V", "V", "V", "V", "V", "V", "C", "C", "C", "C", "V", "V", "V", "V"], "cartesian_positions_angstrom": [[-5.186, 2.469, -14.242], [-0.488, 0.154, -14.201], [-4.938, 5.252, -14.003], [-0.222, 2.746, -13.963], [-6.06, 3.861, -13.048], [-1.394, 4.185, -13.057], [-3.866, 1.481, -13.022], [-8.431, 1.122, -13.028], [-2.074, 2.518, -12.286], [-2.924, 5.265, -12.251], [-7.537, 2.786, -12.232], [-6.699, 0.156, -12.216], [-4.397, 3.188, -12.058], [-9.034, 4.774, -12.035], [-1.57, 2.638, -10.338], [-3.092, 5.367, -10.285], [-6.212, 0.046, -10.28], [-7.752, 2.684, -10.282], [-4.658, 2.748, -10.193], [-9.313, 5.312, -10.204], [-0.006, 1.762, -9.725], [-3.115, 1.782, -9.66], [-1.568, 4.428, -9.663], [-6.199, 1.817, -9.646], [-4.668, 4.545, -9.623], [-7.723, 4.472, -9.623], [-0.002, 1.79, -7.821], [-3.107, 1.786, -7.784], [-1.562, 4.465, -7.787], [-6.212, 1.798, -7.773], [-4.662, 4.504, -7.761], [-7.751, 4.477, -7.763], [-0.004, -0.003, -7.187], [-4.657, 2.696, -7.167], [-1.549, 2.677, -7.171], [-7.773, 2.681, -7.166], [-3.1, -0.001, -7.155], [-6.214, 0.01, -7.142], [-6.212, 5.382, -5.267], [-7.769, 2.686, -5.281], [-3.103, 5.379, -5.276], [-4.658, 2.692, -5.281], [-0.002, -0.001, -5.294], [-1.552, 2.686, -5.284], [-7.769, 4.482, -4.674], [-0.001, 1.789, -4.671], [-4.658, 4.484, -4.668], [-6.212, 1.796, -4.669], [-1.55, 4.48, -4.674], [-3.106, 1.793, -4.671], [-7.765, 4.483, -2.781], [0.0, 1.793, -2.781], [-4.659, 4.483, -2.781], [-6.212, 1.793, -2.781], [-1.553, 4.483, -2.781], [-3.106, 1.793, -2.781], [-6.212, 5.38, -2.193], [-7.765, 2.69, -2.193], [-3.106, 5.38, -2.193], [-4.659, 2.69, -2.193], [0.0, 0.0, -2.193], [-1.553, 2.69, -2.193], [-6.212, 5.38, -0.294], [-7.765, 2.69, -0.294], [-3.106, 5.38, -0.294], [-4.659, 2.69, -0.294], [0.0, 0.0, -0.294], [-1.553, 2.69, -0.294], [-7.765, 4.483, 0.294], [0.0, 1.793, 0.294], [-4.659, 4.483, 0.294], [-6.212, 1.793, 0.294], [-1.553, 4.483, 0.294], [-3.106, 1.793, 0.294], [-7.765, 4.483, 2.193], [0.0, 1.793, 2.193], [-4.659, 4.483, 2.193], [-6.212, 1.793, 2.193], [-1.553, 4.483, 2.193], [-3.106, 1.793, 2.193], [-6.212, 5.38, 2.781], [-7.765, 2.69, 2.781], [-3.106, 5.38, 2.781], [-4.659, 2.69, 2.781], [0.0, 0.0, 2.781], [-1.553, 2.69, 2.781], [-6.214, 5.382, 4.683], [-7.767, 2.692, 4.7], [-3.101, 5.376, 4.689], [-4.664, 2.685, 4.69], [0.002, 0.001, 4.7], [-1.549, 2.692, 4.683], [-7.758, 4.487, 5.271], [-0.006, 1.797, 5.27], [-4.664, 4.485, 5.247], [-6.217, 1.788, 5.27], [-1.549, 4.478, 5.268], [-3.101, 1.796, 5.247], [-3.098, 1.799, 7.148], [-4.666, 4.49, 7.149], [-1.544, 4.472, 7.194], [-0.016, 1.803, 7.194], [-7.747, 4.491, 7.196], [-6.219, 1.781, 7.197], [-4.649, 2.698, 7.703], [-3.114, 0.007, 7.703], [-9.307, 0.006, 7.738], [-7.774, 2.694, 7.742], [-1.574, 2.682, 7.77], [-6.19, 5.37, 7.774], [-4.649, 2.693, 9.579], [-3.116, 5.381, 9.581], [-9.293, 0.012, 9.652], [-7.79, 2.699, 9.659], [-1.606, 2.675, 9.761], [-6.16, 5.362, 9.77], [-1.569, 4.523, 10.145], [-6.192, 1.832, 10.146], [-7.77, 4.476, 10.28], [-0.002, 1.786, 10.286], [-3.221, 1.717, 10.311], [-4.54, 4.404, 10.326], [-5.94, 0.166, 12.233], [-1.868, 2.864, 12.238], [-0.276, 1.813, 12.301], [-7.534, 4.502, 12.302], [-1.602, 0.182, 12.619], [-6.225, 2.864, 12.621], [-3.932, 1.408, 13.174], [-3.886, 4.097, 13.182], [-8.261, 0.816, 13.268], [-8.875, 3.508, 13.271], [-5.048, 5.356, 14.073], [-2.768, 2.662, 14.072], [-0.384, 5.16, 14.137], [-7.441, 2.467, 14.14], [-6.163, 1.262, 15.017], [-1.523, 1.301, 14.943], [-6.297, 3.994, 14.936], [-1.654, 3.95, 15.02], [-8.633, 5.282, 15.815], [-3.884, 5.398, 15.744], [-8.51, 2.59, 15.814], [-3.934, 2.71, 15.744], [-7.392, 3.991, 16.655], [-2.771, 4.012, 16.678], [-0.435, 1.3, 16.663], [-5.042, 1.323, 16.675], [-6.218, 5.349, 17.538], [-1.584, 5.358, 17.569], [-6.243, 2.666, 17.551], [-1.599, 2.663, 17.556], [-8.562, 3.938, 18.317], [-3.902, 3.931, 18.328], [-8.589, 1.241, 18.325], [-3.912, 1.244, 18.326], [-0.428, 5.278, 19.222], [-5.075, 5.277, 19.209], [-7.4, 2.595, 19.194], [-2.737, 2.594, 19.229], [-6.261, 1.216, 20.078], [-1.571, 1.244, 20.138], [-6.249, 3.925, 20.11], [-1.58, 3.926, 20.136], [-8.583, 5.339, 20.864], [-3.928, 5.376, 20.88], [-8.558, 2.622, 20.833], [-3.918, 2.71, 20.871], [-7.404, 3.988, 21.748], [-2.731, 4.045, 21.778], [-0.391, 1.284, 21.812], [-5.171, 1.32, 21.696], [-6.213, 5.304, 22.733], [-1.569, 5.364, 22.767], [-6.29, 2.655, 22.681], [-1.606, 2.633, 22.654]]}, "structure_relaxed_in_r2scan": {"lattice_angstrom": [[0.0, 5.38, 0.0], [-9.318, 0.0, 0.0], [-3.544, 1.239, 37.536]], "species": ["V", "V", "V", "V", "C", "C", "C", "C", "V", "V", "V", "V", "V", "V", "N", "N", "N", "N", "N", "N", "Al", "Al", "Al", "Al", "Al", "Al", "N", "N", "N", "N", "N", "N", "Al", "Al", "Al", "Al", "Al", "Al", "N", "N", "N", "N", "N", "N", "Al", "Al", "Al", "Al", "Al", "Al", "N", "N", "N", "N", "N", "N", "Al", "Al", "Al", "Al", "Al", "Al", "N", "N", "N", "N", "N", "N", "Al", "Al", "Al", "Al", "Al", "Al", "N", "N", "N", "N", "N", "N", "Al", "Al", "Al", "Al", "Al", "Al", "N", "N", "N", "N", "N", "N", "Al", "Al", "Al", "Al", "Al", "Al", "N", "N", "N", "N", "N", "N", "Al", "Al", "Al", "Al", "Al", "Al", "N", "N", "N", "N", "N", "N", "Al", "Al", "Al", "Al", "Al", "Al", "V", "V", "C", "C", "V", "V", "V", "V", "V", "V", "C", "C", "C", "C", "V", "V", "V", "V", "V", "V", "V", "V", "C", "C", "C", "C", "V", "V", "V", "V", "V", "V", "V", "V", "C", "C", "C", "C", "V", "V", "V", "V", "V", "V", "V", "V", "C", "C", "C", "C", "V", "V", "V", "V"], "cartesian_positions_angstrom": [[-5.158, 2.496, -14.224], [-0.407, 0.15, -14.223], [-4.92, 5.274, -14.012], [-0.24, 2.742, -13.954], [-6.054, 3.889, -13.07], [-1.392, 4.222, -13.097], [-3.787, 1.496, -13.038], [-8.406, 1.158, -13.009], [-2.073, 2.568, -12.274], [-2.912, 5.256, -12.236], [-7.543, 2.842, -12.214], [-6.732, 0.141, -12.197], [-4.364, 3.234, -12.088], [-9.043, 4.789, -12.038], [-1.568, 2.638, -10.305], [-3.096, 5.374, -10.256], [-6.208, 0.05, -10.258], [-7.753, 2.674, -10.246], [-4.66, 2.76, -10.192], [-9.319, 5.311, -10.18], [-0.006, 1.759, -9.724], [-3.121, 1.792, -9.669], [-1.572, 4.427, -9.663], [-6.192, 1.821, -9.657], [-4.667, 4.55, -9.624], [-7.723, 4.467, -9.64], [-0.002, 1.789, -7.794], [-3.108, 1.788, -7.765], [-1.562, 4.465, -7.764], [-6.21, 1.798, -7.756], [-4.663, 4.503, -7.74], [-7.75, 4.479, -7.748], [-0.002, -0.004, -7.194], [-4.658, 2.697, -7.173], [-1.549, 2.676, -7.175], [-7.772, 2.683, -7.175], [-3.1, 0.001, -7.161], [-6.214, 0.011, -7.15], [-6.213, 5.383, -5.259], [-7.768, 2.687, -5.274], [-3.104, 5.38, -5.267], [-4.657, 2.691, -5.272], [-0.001, -0.001, -5.284], [-1.552, 2.686, -5.275], [-7.768, 4.482, -4.683], [-0.001, 1.788, -4.681], [-4.658, 4.484, -4.678], [-6.213, 1.797, -4.678], [-1.55, 4.481, -4.682], [-3.105, 1.794, -4.679], [-7.765, 4.483, -2.781], [0.0, 1.793, -2.781], [-4.659, 4.483, -2.781], [-6.212, 1.793, -2.781], [-1.553, 4.483, -2.781], [-3.106, 1.793, -2.781], [-6.212, 5.38, -2.193], [-7.765, 2.69, -2.193], [-3.106, 5.38, -2.193], [-4.659, 2.69, -2.193], [0.0, 0.0, -2.193], [-1.553, 2.69, -2.193], [-6.212, 5.38, -0.294], [-7.765, 2.69, -0.294], [-3.106, 5.38, -0.294], [-4.659, 2.69, -0.294], [0.0, 0.0, -0.294], [-1.553, 2.69, -0.294], [-7.765, 4.483, 0.294], [0.0, 1.793, 0.294], [-4.659, 4.483, 0.294], [-6.212, 1.793, 0.294], [-1.553, 4.483, 0.294], [-3.106, 1.793, 0.294], [-7.765, 4.483, 2.193], [0.0, 1.793, 2.193], [-4.659, 4.483, 2.193], [-6.212, 1.793, 2.193], [-1.553, 4.483, 2.193], [-3.106, 1.793, 2.193], [-6.212, 5.38, 2.781], [-7.765, 2.69, 2.781], [-3.106, 5.38, 2.781], [-4.659, 2.69, 2.781], [0.0, 0.0, 2.781], [-1.553, 2.69, 2.781], [-6.214, 5.384, 4.672], [-7.768, 2.694, 4.688], [-3.102, 5.38, 4.678], [-4.665, 2.69, 4.679], [0.002, 0.004, 4.688], [-1.553, 2.694, 4.672], [-7.758, 4.49, 5.278], [-0.008, 1.8, 5.278], [-4.663, 4.488, 5.26], [-6.216, 1.79, 5.278], [-1.55, 4.48, 5.277], [-3.104, 1.798, 5.259], [-3.106, 1.802, 7.146], [-4.663, 4.493, 7.147], [-1.548, 4.477, 7.182], [-0.021, 1.806, 7.182], [-7.746, 4.495, 7.184], [-6.22, 1.786, 7.185], [-4.653, 2.703, 7.732], [-3.115, 0.012, 7.732], [-9.308, 0.008, 7.755], [-7.778, 2.697, 7.757], [-1.582, 2.686, 7.798], [-6.186, 5.374, 7.803], [-4.657, 2.695, 9.598], [-3.112, 5.384, 9.599], [-9.292, 0.01, 9.646], [-7.796, 2.699, 9.65], [-1.61, 2.68, 9.742], [-6.159, 5.368, 9.752], [-1.562, 4.517, 10.178], [-6.206, 1.828, 10.18], [-7.764, 4.477, 10.286], [-0.01, 1.787, 10.286], [-3.224, 1.722, 10.366], [-4.541, 4.409, 10.378], [-5.957, 0.227, 12.31], [-1.844, 2.922, 12.316], [-0.264, 1.831, 12.285], [-7.539, 4.523, 12.29], [-1.597, 0.213, 12.643], [-6.217, 2.895, 12.646], [-3.993, 1.48, 13.222], [-3.818, 4.168, 13.224], [-8.264, 0.835, 13.294], [-8.865, 3.527, 13.293], [-5.07, 5.35, 14.092], [-2.738, 2.659, 14.092], [-0.381, 5.164, 14.158], [-7.437, 2.472, 14.16], [-6.195, 1.226, 15.062], [-1.545, 1.248, 15.016], [-6.275, 3.944, 15.006], [-1.614, 3.914, 15.066], [-8.624, 5.246, 15.841], [-3.894, 5.34, 15.763], [-8.514, 2.552, 15.84], [-3.915, 2.652, 15.763], [-7.387, 3.949, 16.694], [-2.76, 3.968, 16.714], [-0.438, 1.256, 16.701], [-5.048, 1.281, 16.707], [-6.221, 5.312, 17.596], [-1.588, 5.32, 17.626], [-6.237, 2.627, 17.604], [-1.584, 2.63, 17.614], [-8.56, 3.932, 18.352], [-3.905, 3.916, 18.363], [-8.59, 1.236, 18.36], [-3.904, 1.233, 18.356], [-0.424, 5.272, 19.27], [-5.071, 5.278, 19.252], [-7.4, 2.586, 19.239], [-2.736, 2.588, 19.27], [-6.264, 1.205, 20.143], [-1.584, 1.218, 20.2], [-6.244, 3.91, 20.154], [-1.572, 3.91, 20.191], [-8.57, 5.303, 20.909], [-3.917, 5.324, 20.91], [-8.567, 2.585, 20.878], [-3.906, 2.659, 20.914], [-7.391, 3.941, 21.792], [-2.733, 3.987, 21.846], [-0.38, 1.245, 21.863], [-5.14, 1.27, 21.748], [-6.204, 5.27, 22.778], [-1.545, 5.283, 22.806], [-6.246, 2.623, 22.725], [-1.589, 2.575, 22.721]]}}], "notes_on_the_results": {"notes": ["the search could add or remove atoms at the chemical potentials given, as if from a reservoir, and the interface energy includes what that gained; had the two crystals been their only source, with pure elements left over, the same cells would give 2.99 J/m², or less if those elements reacted in turn"]}, "run_times": ["structure search with the learned potential PET-MAD, 3 runs (176 to 254 atoms): 849 to 1,212 s each on 16 vCPUs (AMD EPYC, Intel Xeon).", "r²SCAN relaxation in our DFT code (176 atoms): 571 s on 16 vCPUs (Intel Xeon).", "r²SCAN single point in our DFT code (176 atoms): 2,580 s on 16 vCPUs (Intel Xeon)."]}